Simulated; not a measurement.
{"formula": "HfFeRuSi", "space_group": "F-43m", "property": "second-order optical susceptibility", "method": {"name": "r²SCAN perturbation theory to third order, for the electrons at low frequency with the ions held", "program": "The DFT code, with our own scripts for the figures over directions", "known_error": "The error of these figures isn't known, since our tests against measurement counted no such run."}, "notes": ["The response has local fields but no excitons, and keeps r²SCAN's own gap, which is about 0.6 eV on its k-mesh, though a mesh can miss the band edges.", "A direction in square brackets is a lattice vector's.", "The values leave out spin–orbit coupling.", "The remaining notes are on the crystal's structure and ground state.", "r²SCAN puts the magnetic metals Cr, Fe and Co too low in energy beside many of their compounds, so one that has been made can seem unstable, most of all where that element is among its competing phases.", "In an intermetallic compound, boride, carbide or silicide of a transition metal, the gap in r²SCAN can be too wide as well as too narrow."], "caution": "Some of these results are doubtful; see the notes after them.", "values": {"powder_d_pm_per_V": null, "largest_d_with_pump_and_harmonic_polarised_alike_pm_per_V": null}, "structure": {"cell": {"a": 6.019}, "sites": [["Hf", "4a", 0, 0, 0], ["Fe", "4c", 0.25, 0.25, 0.25], ["Ru", "4d", 0.75, 0.75, 0.75], ["Si", "4b", 0.5, 0.5, 0.5]], "relaxed_in": "r²SCAN", "starting_structure": "a calculated one from the Open Quantum Materials Database"}, "ground_state": {"method": "r²SCAN", "program": "dft", "energy_above_hull_meV_per_atom": 198, "magnetic_order": "none"}, "notes_on_the_results": {"notes": ["This run failed a check, so its figures are only in these notes, as calculated, and aren't given as values. In r²SCAN the least direct gap is only 0.63 eV, under our limit of 0.7 eV, below which a response of third order depends strongly on the gap, and may not be converged.", "d = χ⁽²⁾/2 in pm/V, with x, y and z along a, b and c: d₁₄ = +48.8, and symmetry gives the rest.", "Kurtz and Perry's root mean square over orientations, as for a powder, is 41.2 pm/V. With the pump and its harmonic polarised alike, d reaches 56.3 pm/V, along [111].", "The electrons' refractive index at low frequency is 5.026. Miller's ratio, the powder's d over the cube of the mean susceptibility of 24.3, is 0.003 pm/V. The run bounds its own numerical error at 0.02 pm/V in an entry of d."]}, "run_times": {"this_property": ["r²SCAN DFPT Raman tensors and χ⁽²⁾ with their ground state (4 atoms, 6×6×6 k-mesh, 16×16×16 k-mesh for the density and further k-points of its own for the field's response): 78 s on 16 vCPUs (AMD EPYC)."]}}